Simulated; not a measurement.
{"formula": "Cd2Re2O7", "space_group": "Fd-3m", "property": "the elastic constants, and the bulk, shear and Young's moduli, in a hybrid", "method": {"name": "small strains in a hybrid, starting from the crystal as relaxed in PBE0", "program": "dft", "run_in": "PBE0", "in_general": "The crystal is strained slightly along each independent direction, in the hybrid that relaxed it and its own magnetic order. Each cell's atoms are relaxed on a coarse k-mesh, and r²SCAN's change of stress on a fine one corrects for that, except in a magnetic or correlated insulator, or where a strain nearly closes r²SCAN's gap. The moduli are Hill's means at 0 K. The DFT code relaxes the crystal and each strained cell's atoms, and gives the stresses. Our own scripts combine them and fit the constants.", "caveats": ["Those differ slightly, which adds to the error of any difference between the runs, and can by itself fail a check."]}, "caution": "Some of these results are doubtful; see the notes after them.", "structure": {"origin_choice": 2, "cell": {"a": 10.209}, "sites": [["Cd", "16c", 0, 0, 0], ["Re", "16d", 0.5, 0.5, 0.5], ["O", "8a", 0.125, 0.125, 0.125], ["O", "48f", 0.4311, 0.125, 0.125]], "relaxed_in": "PBE0", "starting_structure": "a measured one from the Crystallography Open Database"}, "values": {"bulk_modulus_in_GPa": null, "shear_modulus_in_GPa": null, "Young's_modulus_in_GPa": null}, "notes_on_the_results": {"notes": ["There are no reliable elastic constants in PBE0. A strained cell lies 8.0 meV per atom lower than it would if its stress were linear in the strain, so the stresses give no reliable elastic constants. That can happen where a strain lets an open shell's orbitals or spins settle into another state, or where the crystal is near an instability.", "A linear fit to the stresses all the same gives, in GPa, C₁₁ = 303, C₁₂ = 136, C₄₄ = 84.4 (atoms relaxed under strains of about 2%). Hill's mean of those gives a bulk modulus of 192 GPa and a shear modulus of 84.1 GPa. These numbers may be far off, and don't count as results."]}, "run_times": {"this_calculation": ["r²SCAN relaxation in a fixed cell for the elastic constants, 3 runs (22 atoms, 8×8×8 k-mesh, spin-polarised): from 30 s (3 steps) to 2.7 min (5 steps) on 16 vCPUs (AMD EPYC), summing to 5.8 min.", "PBE0 relaxation in a fixed cell for the elastic constants (22 atoms, 16 k-points, spin-polarised, 2 steps): 82 s on 16 vCPUs (AMD EPYC).", "PBE0 relaxation in a fixed cell for the elastic constants, 2 runs (22 atoms, 16 k-points, spin-polarised, 6 steps): 1.9 to 2.6 min each on 16 vCPUs (AMD EPYC).", "r²SCAN single point for the elastic constants, 5 runs (22 atoms, spin-polarised): from 6 s (16 k-points) to 10 s (3×3×3 k-mesh) on 4 vCPUs (AMD EPYC), summing to 44 s.", "r²SCAN single point for the elastic constants, 3 runs (22 atoms, 8×8×8 k-mesh, spin-polarised): 30 to 45 s each on 16 vCPUs, summing to 1.9 min.", "PBE0 single point for the elastic constants, 2 runs (22 atoms, 3×3×3 k-mesh, spin-polarised): 49 to 51 s each on 16 vCPUs (AMD EPYC).", "Together these used 4.1 vCPU-hours."]}}